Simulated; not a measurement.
{"formula": "Ba3FeO4", "space_group": "R-3c", "property": "altermagnetism and spin splitting", "method": {"name": "r²SCAN+U (U = 2.5 eV on Fe)", "program": "dft", "known_error": "Its classing of a given order agreed with a second analysis for all 137 antiferromagnets in our tests, so it is as sure as the calculated order and structure."}, "notes": ["These values belong to the calculated collinear order, which may well not be the real one, and another order would have others.", "In the calculated order, spins are opposed in half of the Fe–Fe pairs at 5.35 Å and in all at 7.20 Å. The real crystal's pattern can be another.", "The remaining notes are on the crystal's structure and ground state.", "In our tests on oxides, the gap in r²SCAN with a U missed measured ones by 0.5 eV on average, and was about as often too wide as too narrow.", "r²SCAN+U can choose the wrong magnetic order, or give one to a crystal that really has none."], "values": {"is_altermagnet": false, "largest_spin_moment_within_a_sphere_μB": 3.17}, "structure": {"cell": {"a": 7.905, "c": 16.714}, "sites": [["Ba", "18e", 0.418, 0, 0.25], ["Fe", "6a", 0, 0, 0.25], ["O", "6b", 0, 0, 0], ["O", "18e", 0.7637, 0, 0.25]], "relaxed_in": "r²SCAN+U (U = 2.5 eV on Fe)", "starting_structure": "a guess, made by putting other elements into another crystal's structure, and relaxing or resizing it with learned potentials"}, "ground_state": {"method": "r²SCAN+U", "program": "dft", "energy_above_hull_meV_per_atom": 0, "magnetic_order": "antiferromagnetic"}, "notes_on_the_results": {"notes": ["It isn't an altermagnet, since a translation takes one spin's atoms to the other's, which makes the two spins' bands the same at every k-point. None of the orders that were searched is one."]}}